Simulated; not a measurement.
{"formula": "La2CuSn2", "space_group": "C2/m", "property": "electric field gradients and quadrupole couplings", "method": {"name": "r²SCAN", "program": "dft", "known_error": "In our tests on 74 crystals, none a known magnet or with a U, 83 quadrupole couplings lay typically 10% from the measured ones, but small ones can be far off, and in four salts with nearly degenerate d orbitals Fe's Mössbauer splittings were mostly 1.6 to 3 times too large."}, "notes": ["The gradients are for atoms at rest. Vzz is the tensor's principal value of largest size. A coupling is the size of eQVzz/h, for the isotope's tabulated quadrupole moment Q (Stone, IAEA, INDC(NDS)-0833, 2021). A site's number counts its element's sites in the structure's order.", "Spin–orbit coupling is left out, which can move the gradients at and beside Sn. In our tests it moved some heavy elements' by next to nothing, and Bi's in Bi₂Se₃ by over half.", "The gradients are those of the magnetic state, whose order, uneven filling of the orbitals or slight distortion can give a site a gradient or an asymmetry that the structure's symmetry forbids. Where it makes a site's atoms differ, the largest is given. An NQR line leaves out the hyperfine field of that order, which would split it.", "The remaining notes are on the crystal's structure and ground state.", "r²SCAN can give a metal moments that are too large, or that the real one lacks, and can choose the wrong order."], "caution": "Some of these results are doubtful; see the notes after them.", "values": {"sites": {"La1": {"Vzz_1e21_V_per_m2": 5.93, "asymmetry": 0.4, "isotope": "139La", "quadrupole_coupling_size_MHz": 29.5, "highest_NQR_line_MHz": 6.23}, "La2": {"Vzz_1e21_V_per_m2": 3.97, "asymmetry": 0.14, "isotope": "139La", "quadrupole_coupling_size_MHz": 19.8, "highest_NQR_line_MHz": 4.22}, "Cu": {"Vzz_1e21_V_per_m2": 1.0, "asymmetry": 0.36, "Vzz_axis": "towards a neighbouring Sn", "isotope": "63Cu", "quadrupole_coupling_size_MHz": 5.33, "highest_NQR_line_MHz": 2.72}, "Sn1": {"Vzz_1e21_V_per_m2": 18.0, "asymmetry": 0.11}, "Sn2": {"Vzz_1e21_V_per_m2": 16.9, "asymmetry": 0.5}}}, "structure": {"cell": {"a": 11.547, "b": 4.695, "c": 11.443, "beta": 118.57}, "sites": [["La", "4i", 0.0112, 0, 0.3337], ["La", "4i", 0.1879, 0, 0.1032], ["Cu", "4i", 0.2774, 0, 0.6465], ["Sn", "4i", 0.3476, 0, 0.4364], ["Sn", "4i", 0.4897, 0, 0.1256]], "relaxed_in": "r²SCAN", "starting_structure": "a calculated one from the Alexandria database"}, "ground_state": {"method": "r²SCAN", "program": "dft", "energy_above_hull_meV_per_atom": 37, "magnetic_order": "antiferromagnetic", "kind_of_order_is_decided_in_this_method": false}, "notes_on_the_results": {"notes": ["By Löwdin's projections, Cu's d orbitals hold 9.73 electrons, and dxy + dx²−y² − (dxz + dyz)/2 − dz² is −0.02, with z along the axis of Vzz. These counts move charge from anions to cations, so they compare only between sites with like neighbours, and to about 0.03 electron. A positive imbalance makes Vzz more positive, but uneven p orbitals, which aren't counted, often outweigh it.", "At La1, La2, Sn1 and Sn2, a coarser mesh of k-points may change the gradient by up to a quarter, or by 0.04 × 10²¹ V/m² where it is small.", "The remaining notes are on the crystal's structure and ground state.", "The magnetic order is undecided, since the lowest states are too close to rank with confidence."]}, "run_times": {"this_property": ["r²SCAN single point with electric field gradients, 2 runs (20 atoms, spin-polarised): 2.4 min (192 k-points) and 2.5 min (405 k-points) on 16 vCPUs (AMD EPYC).", "r²SCAN single point (20 atoms, 256 k-points, spin-polarised): 2.8 min on 16 vCPUs (AMD EPYC).", "Together these used 2.1 vCPU-hours."]}}